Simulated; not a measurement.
{"formula": "ZnRhF6", "space_group": "R-3", "property": "Bader charges", "method": {"name": "r²SCAN, with Bader's analysis of the density", "program": "our DFT code", "known_error": "In our tests on over 100 crystals, our DFT code's and VASP's mean charges of an element differed by 0.01 e in the median, and by about 0.3 e at most, in perchlorates, where our DFT code's match a calculation with all the electrons."}, "notes": ["A Bader charge is not an oxidation state: in a salt it's usually smaller, and in an alloy it also counts how the atoms share the space.", "Our own script averages the atoms' charges, and gives any maximum of the density on a bond between two like atoms of a non-metal or metalloid to those atoms.", "The remaining notes are on the crystal's structure and ground state.", "r²SCAN can choose the wrong magnetic order, or give one to a crystal that really has none."], "caution": "The crystal's structure or ground state is in some doubt; see the notes after the results.", "values": {"mean_charges_e": {"Zn": 1.58, "Rh": 2.05, "F": -0.61}, "mean_basin_volumes_Å3": {"Zn": 8.4, "Rh": 10.4, "F": 13.2}}, "structure": {"cell": {"a": 4.979, "c": 13.662}, "sites": [["Zn", "3a", 0, 0, 0], ["Rh", "3b", 0, 0, 0.5], ["F", "18f", 0.0118, 0.3628, 0.2486]], "relaxed_in": "r²SCAN", "starting_structure": "a calculated one from the Open Quantum Materials Database"}, "ground_state": {"method": "r²SCAN", "program": "our DFT code", "energy_above_hull_meV_per_atom": 0, "magnetic_order": "ferromagnetic", "kind_of_order_is_decided_in_this_method": false}, "notes_on_the_results": {"notes": ["The remaining notes are on the crystal's structure and ground state.", "The crystal's relaxation began in space group P-1 with 8 atoms in the primitive cell, and ended within 0.03 Å of the higher symmetry of space group R-3.", "The magnetic order is undecided, since the lowest states are too close to rank with confidence.", "The gap depends on the order: in r²SCAN and on the same k-points, another state, with opposed spins and no net moment, has a gap that is 0.06 eV wider.", "Without a U, the gap in r²SCAN of a compound with moments on an open d shell can be several times too narrow.", "The ground state leaves out spin–orbit coupling, which is strong on Rh, and can change or remove the moments, and with them the order and any gap."]}, "run_times": {"this_property": ["Our DFT code, r²SCAN single point with Bader charges (8 atoms, 448 k-points, spin-polarised): 16 s on 16 vCPUs (AMD EPYC)."]}}